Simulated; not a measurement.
{"defect": "a dangling bond on Ga, backed by three N", "passivant": "Ge in place of the Ga", "place": "0.6 Å into the GaN from interface 1, the Ga face, (0001), of GaN under Si₃N₄", "stack": "Si₃N₄ on the polar faces of GaN", "series": ["one dangling bond's passivants (at H159, a dangling bond on Ga, backed by three N) in a stack of Si₃N₄ on the polar faces of GaN, by the passivant", "Ge in place of the Ga on the dangling bonds in a stack of Si₃N₄ on the polar faces of GaN"], "model": "The clean cell has 292 atoms and is 11.5 × 11.5 Å in the plane. It repeats 12 Å of GaN and 11 Å of amorphous Si₃N₄, with no vacuum. In the plane the GaN has r²SCAN's lattice constant (a = 3.184 Å). The film is one small network of about 3.0 g/cm³, which stands in for the glass. 10% of its atoms are H, which its band edges and permittivity leave out. Interface 1 has 13 Ga–N bonds to the film. Interface 2 has seven N–Si bonds to the film, with three threefold N atoms left unbonded to it. Both faces' bonding was chosen by counting electrons, to fill every bond and to offset the crystal's polarisation. In r²SCAN the highest filled level, which lies mostly on N in the film, is 0.4 eV over the channel's valence edge. The cell has one twofold N atom, five fourfold N atoms and one fivefold Si atom. The cell is one of 48 networks that were annealed by switching bonds under a model of springs, with 21 H atoms on chosen sorts of site. The learned potential PET-MAD relaxed the lowest, and r²SCAN chose among eight for a low energy, a clean gap, a small field in the channel and a usual density. The cell was aged until 47 anneals and pushes with PET-MAD proposed nothing that r²SCAN put 0.01 eV lower. r²SCAN then relaxed its atoms and its period. A real interface has many local structures, and this is only one.", "method": "Plane-wave PAW DFT in our DFT code, with waves that fade out about a cutoff of 510 eV and end at 561, the one k-point (¼, ¼, ¼) and 0.01 eV of Gaussian smearing. The meta-GGA r²SCAN and the screened hybrid HSE06 each relaxed all the atoms, at a fixed lattice. The learned potential PET-MAD, which knows no charge, relaxed 12 starts of the bare defect and 17 with the passivant, and proposed their forms. Rough neutral single points, and then the relaxed states' orbitals, suggested which charges could be stable with the Fermi level between about 0.0 and 4.8 eV on HSE06's scale below. No charge past ±4 was tried, nor past ±2 in a cell that differs from the clean one only by an O atom or an added H. r²SCAN relaxed the likeliest forms, and any that were built by rule, with the charge +1, 0 or −1 when bare and +2, +1, 0, −1 or −2 with the passivant. HSE06 relaxed the lowest of them, and further starts. Each charge's lowest state was then solved again with a free spin and a search for lower electronic states. A charge counts only if it stays at the defect, and its periodic images are removed by this study's own solution of Komsa and Pasquarello's model for layered dielectrics. The single points are only of the charges that HSE06 holds. So small a cell can't show a shallow level. A layer's band edges are calculated apart, in the same functional on a k-mesh, and lined up by the potential at its inner atoms. They are the bulk material's, and lack a thin layer's confinement, though a monolayer's are those of the lone sheet. A crystal's have r²SCAN's shift from spin–orbit coupling, which nothing else has, and a glass's lie in the tails of its bands. No energy has vibrations or temperature.", "known_errors": "Against 10 measured activation energies of H₂'s reaction with dangling bonds and of the H's loss, with zero-point terms, HSE06 was 0.35 eV off on average (16% of their size). That missed our marks, but beat predicting no change between like cases. The others' mean misses were: HISS 0.36 eV (17%), r²SCAN 0.39 eV (18%). At the Si and Ge of a channel, its barriers counted from H₂ in the gas were on average 0.33 eV too low (21%), and its energies to free an H atom 0.48 eV too high (18%). Some of the measured barriers count from H₂ dissolved in the oxide, which could move that first error by 0.1 eV (6%) either way. Those are all in Si, SiGe, SiC or SiO₂, and no other material's, passivant's or step's energy was checked. r²SCAN's anharmonic X–H stretches were on average 2.6% from 12 measured ones, some of them on free surfaces. That failed our check, as it did no better between like cases than predicting no change. Against 10 measured levels of dangling bonds at Si and SiC under SiO₂, HSE06 was 0.58 eV off on average (28% of the gap). That failed our check, as it did no better between like cases than predicting no change. On Si its +1/0 levels were on average 0.31 eV too low (28%), and its 0/−1 levels 0.13 eV too high (12%). On SiC those of a C adatom over a second-layer C, which may not be the measured centre, were 2.01 eV too high (62%). On the hollow site, which was tried afterwards, its +1/0 level was 0.43 eV too low (13%), and its 0/−1 level 0.92 eV too high (28%). Against 46 measured levels of main-group defects in bulk crystals, placed in the middle of such stacks' channels, HSE06 gave a value for 43, and was 0.13 eV off on average (7% of the gap). That missed our marks, but beat predicting no change between like cases. Against 24 measured levels of transition metals placed likewise, HSE06 was 0.18 eV off on average (13% of the gap). That passed our check. Against 9 measured levels in insulators, which are less surely assigned, HSE06 gave a value for 7, and was 0.54 eV off on average (8% of the insulator's calculated gap), mostly too low. That missed our marks, but beat predicting no change between like cases. Against 36 measured valence offsets at insulators, HSE06 was 0.73 eV off on average (36% of their size), mostly too low. That missed our marks, but beat predicting no change between like cases. HSE06's isotropic hyperfine couplings were a median of 22% from 9 measured ones. That missed our marks, but beat predicting no change between like cases. This stack's HSE06 barrier for holes from amorphous Si₃N₄ into GaN, at its (0001) face, is 0.10 eV (23%) over the median of 4 laboratories' measurements, which span 1.6 eV. This stack's HSE06 barrier for holes from GaN into amorphous Si₃N₄, at its (000-1) face, is 0.51 eV (11% of the latter layer's calculated gap) under the median of 2 laboratories' measurements. At the nitride's K centre (a dangling bond on Si with three N behind it), HSE06 had the neutral's spin on that Si, as measured, at 6 of 6 sites, and the measured negative U at 2 of 6 sites (with no value at 1). The mean of its two levels was 1.22 eV too low (27% of the gap). This is no independent check. A 4×4 k-mesh moved r²SCAN's formation energies of seven defects by up to 0.03 eV (about 1%) in a stack on Si that is 12 Å wide, and a Si vacancy's by 0.18 eV (about 5%) in one of 11 Å. The search for forms had one round unless the method says two, and it can miss a lower one, above all in a glass. After one round, a harder search put some charge over 0.1 eV lower in r²SCAN in 18 of 70 random defects, by 0.55 eV on average (19% of those formation energies) and up to 1.3. After two, a third round did so in 8 of 50 others, by 0.47 eV on average (23% of those formation energies) and up to 1.0. A state with fewer than two unpaired electrons had our DFT code's light search for lower electronic states, and its standard one lowered none of 180 such states. In 139 defects, VASP's r²SCAN levels on the same structures differed by 0.02 eV on average (0.8% of the first layer's HSE06 gap). In 73 cases drawn at random, a wider search from another seed found a passivated form over 0.1 eV lower in r²SCAN for 21, by up to 3.44 eV (74% of its binding energy). In 69 cases, VASP's r²SCAN binding energy on the same structures differed by 0.03 eV on average (0.5%).", "notes": ["In HSE06 the valence band of amorphous Si₃N₄ reaches into the gap of GaN, to 0.53 eV, so a level or a Fermi level under that lies in that band."], "conventions": "Edges, levels and orbitals count from each functional's own valence edge of GaN, where that layer comes nearest to the bare defect. A built-in field makes that edge vary with depth, which moves any energy that changes the charge. A binding energy is what it takes to remove the passivant, and a reaction energy is negative where passivation gives energy off. A solid element has its r²SCAN structure, a dense k-mesh, and no spin unless it's Cr, Mn, Fe, Co or Ni. A hybrid's energy for a metal is a doubtful zero, as the program often warned there of an unstable state, and its search lowered Co and Ni by 0.1 to 0.3 eV an atom. An energy at an edge or at mid-gap has the Fermi level there in GaN, and each defect in its lowest held charge. Atoms keep their numbers in the clean stack, added ones follow those, and z runs across the layers. Each near atom is at its periodic image nearest the defect, so a bond may cross the cell's edge. An IAO charge is an atom's charge in our DFT code's intrinsic atomic orbitals.", "band_edges_eV": {"HSE06": {"GaN": {"valence": 0.0, "conduction": 3.21}, "amorphous Si₃N₄": {"valence": 0.53, "conduction": 4.98}}, "HISS": {"GaN": {"valence": 0.0, "conduction": 4.06}, "amorphous Si₃N₄": {"valence": 0.43, "conduction": 5.71}}, "TASK": {"GaN": {"valence": 0.0, "conduction": 3.11}, "amorphous Si₃N₄": {"valence": 0.61, "conduction": 5.12}}, "r²SCAN": {"GaN": {"valence": 0.0, "conduction": 2.36}, "amorphous Si₃N₄": {"valence": 0.59, "conduction": 4.15}}, "G₀W₀ from HSE06, in the bulk crystal, on HSE06's scale, with no like correction to the defect's levels": {"known_error": "G₀W₀'s edges aren't shown to be better than the hybrids'. It has no vertex terms or vibrations, its gap of Si is 1.41 eV, or 26% over the 1.12 measured at room temperature, and a start from r²SCAN made seven crystals' gaps 6 to 15% narrower.", "GaN": {"valence": -0.8, "conduction": 3.11}}}, "reaction_energy_at_mid-gap_eV": {"exchanging atoms with Ge and α-Ga": {"HSE06": 0.98, "HISS": 1.13, "r²SCAN": 0.76}}, "effect on the gap of GaN": {"bare, it has a deep level in the gap; with the passivant, it has a deep level in the gap": ["HSE06", "HISS", "TASK", "r²SCAN"]}, "lowest_held_charges_as_the_Fermi_level_rises_through_that_gap": {"bare": {"HSE06": ["+1", "0", "−1"], "HISS": ["+1", "0", "−1"], "TASK": ["+1", "0", "−1"], "r²SCAN": ["+1", "0"]}, "passivated": {"HSE06": ["+2", "+1", "0"], "HISS": ["+2", "+1", "0"], "TASK": ["+2", "+1", "0"], "r²SCAN": ["+2", "+1", "0"]}}, "charge_transition_levels_eV": {"bare": {"+1/0": {"HSE06": 2.56, "HISS": 3.01, "TASK": 2.06, "r²SCAN": 1.88}, "0/−1": {"HSE06": 3.11, "HISS": 3.66, "TASK": 2.82, "r²SCAN": 2.49}}, "passivated": {"+2/+1": {"HSE06": 1.01, "HISS": 1.38, "TASK": 0.5, "r²SCAN": 0.35}, "+1/0": {"HSE06": 1.42, "HISS": 1.87, "TASK": 0.98, "r²SCAN": 0.86}}}, "agreement_of_the_functionals": {"all_give_the_reaction_with_the_elements_one_sign": true}, "bare_at_mid-gap_in_HSE06": [{"charge": "+1", "net_spin_moment_mu_B": 0, "atoms": [{"atom": "Ga136", "bonds_angstrom": {"N121": 1.879, "N129": 1.882, "N122": 1.885}, "bond_angles_degrees": [118.2, 118.5, 119.7], "iao_charge": 0.92, "iao_charge_in_the_clean_stack": 0.68}], "largest_move_of_a_host_atom_angstrom": {"within 5 Å": 0.4, "beyond": 0.06}, "localised_orbitals": [{"eV": 3.47, "spin": "both", "filling": 0.0, "share_on_the_near_atoms": 0.51, "largest_shares": {"Ga136": 0.16, "N121": 0.06, "H186": 0.06, "N129": 0.05}}], "included_correction_for_periodic_images_eV": 0.11}], "passivated_in_HSE06": [{"charge": "+2", "net_spin_moment_mu_B": 0, "atoms": [{"atom": "Ge293", "bonds_angstrom": {"N121": 1.808, "N129": 1.815, "N122": 1.817}, "bond_angles_degrees": [119.2, 119.2, 120.4], "iao_charge": 1.29}], "new_bonds_angstrom": {"N121–Ge293": 1.81, "N122–Ge293": 1.82, "N129–Ge293": 1.82}, "largest_move_of_a_host_atom_angstrom": {"within 5 Å": 0.17, "beyond": 0.1}, "localised_orbitals": [{"eV": 2.53, "spin": "both", "filling": 0.0, "share_on_the_near_atoms": 0.8, "largest_shares": {"Ge293": 0.34, "N121": 0.1, "N122": 0.09, "N129": 0.09}}], "included_correction_for_periodic_images_eV": 0.44}, {"charge": "+1", "net_spin_moment_mu_B": 1, "atoms": [{"atom": "Ge293", "bonds_angstrom": {"N121": 1.899, "N129": 1.904, "N122": 1.91}, "bond_angles_degrees": [109.7, 110.2, 111.0], "iao_charge": 0.93}], "new_bonds_angstrom": {"N121–Ge293": 1.9, "N122–Ge293": 1.91, "N129–Ge293": 1.9}, "largest_move_of_a_host_atom_angstrom": {"within 5 Å": 0.08, "beyond": 0.05}, "hirshfeld_spins": {"Ge293": 0.48, "N121": 0.1, "N122": 0.09, "N129": 0.09}, "hyperfine_couplings_MHz": [{"atom": "Ge293", "isotope": "Ge-73", "isotropic": -348.5, "principal_values": [-395.6, -325.1, -324.8]}, {"atom": "Ga106", "isotope": "Ga-69", "isotropic": 39.9, "principal_values": [33.3, 33.8, 52.5]}, {"atom": "N121", "isotope": "N-14", "isotropic": 23.4, "principal_values": [17.5, 17.6, 35.2]}, {"atom": "N122", "isotope": "N-14", "isotropic": 23.0, "principal_values": [17.7, 17.8, 33.6]}], "localised_orbitals": [{"eV": 0.12, "spin": "up", "filling": 1.0, "share_on_the_near_atoms": 0.54, "largest_shares": {"Ge293": 0.24, "N5": 0.09, "N121": 0.07, "N122": 0.07}}, {"eV": 2.17, "spin": "down", "filling": 0.0, "share_on_the_near_atoms": 0.84, "largest_shares": {"Ge293": 0.4, "N121": 0.1, "N122": 0.09, "N129": 0.09}}], "included_correction_for_periodic_images_eV": 0.11}, {"charge": "0", "net_spin_moment_mu_B": 0, "atoms": [{"atom": "Ge293", "bonds_angstrom": {"N121": 2.012, "N129": 2.02, "N122": 2.038}, "bond_angles_degrees": [100.8, 102.2, 102.3], "iao_charge": 0.59}], "new_bonds_angstrom": {"N121–Ge293": 2.01, "N122–Ge293": 2.04, "N129–Ge293": 2.02}, "largest_move_of_a_host_atom_angstrom": {"within 5 Å": 0.07, "beyond": 0.01}, "localised_orbitals": [{"eV": 0.85, "spin": "both", "filling": 1.0, "share_on_the_near_atoms": 0.82, "largest_shares": {"Ge293": 0.36, "N121": 0.1, "N122": 0.1, "N129": 0.09}}], "included_correction_for_periodic_images_eV": 0.0, "near_atoms_angstrom": {"Ge293": [0.0, 0.0, 0.0], "N121": [1.32, -1.26, -0.84], "N129": [-1.72, -0.47, -0.96], "N122": [0.46, 1.77, -0.89], "H186": [0.09, 0.92, 2.32], "Ga150": [-2.26, -2.19, -0.25], "Ga145": [-3.05, 0.84, -0.42], "Ga137": [3.12, -0.76, -0.26], "Ga138": [2.24, 2.32, -0.2], "Ga142": [1.0, -3.09, -0.11], "Ga148": [-0.87, 3.13, -0.47], "Ga106": [1.33, -1.27, -2.83], "H152": [-0.38, 2.8, 1.89], "Ga107": [0.47, 1.78, -2.88], "Ga114": [-1.73, -0.49, -2.91], "N185": [0.19, 1.65, 3.03], "N266": [-2.9, 1.22, 1.43]}}], "charges_tried_and_not_held_with_the_passivant": {"r²SCAN": {"−1": "an electron lay in the stack's own empty states, wholly or in part", "−2": "an electron lay in the stack's own empty states, wholly or in part"}}, "run_times": ["r²SCAN relaxation in our DFT code, 5 runs (291 to 292 atoms): 60 to 221 s each on 16 vCPUs (AMD EPYC).", "search of the defect's forms with the learned potential PET-MAD, 2 runs (291 atoms): 193 s each on 16 vCPUs (AMD EPYC).", "r²SCAN single point with a search for lower states in our DFT code, 4 runs (291 to 292 atoms): 119 to 293 s each on 16 vCPUs (AMD EPYC).", "r²SCAN rough single points on the proposed forms in our DFT code, 3 runs (291 atoms): 67 to 179 s each on 16 vCPUs (AMD EPYC, Intel Xeon).", "HSE06 relaxation in our DFT code (292 atoms): 520 s on 16 vCPUs (AMD EPYC).", "HSE06 single point with a search for lower states in our DFT code (292 atoms): 599 s on 32 vCPUs (AMD EPYC).", "HSE06 relaxation in our DFT code, 3 runs (291 atoms): 17 to 29 s each on one H200.", "HSE06 single point with a search for lower states in our DFT code, 3 runs (291 atoms): 39 to 56 s each on one H200.", "HISS single point with a search for lower states in our DFT code, 3 runs (291 atoms): 54 to 72 s each on one H200.", "HISS single point with a search for lower states in our DFT code (292 atoms): 620 s on 32 vCPUs (AMD EPYC).", "TASK single point with a search for lower states in our DFT code, 4 runs (291 to 292 atoms): 135 to 216 s each on 16 vCPUs (AMD EPYC).", "r²SCAN relaxation in our DFT code, 8 runs (291 atoms): 12 to 34 s each on one H100.", "r²SCAN single point with a search for lower states in our DFT code, 3 runs (291 atoms): 13 to 23 s each on one H100.", "HSE06 relaxation in our DFT code, 3 runs (291 atoms): 19 to 27 s each on one H100.", "HSE06 single point with a search for lower states in our DFT code, 3 runs (291 atoms): 40 to 71 s each on one H100.", "HISS single point with a search for lower states in our DFT code, 3 runs (291 atoms): 53 to 77 s each on one H100.", "TASK single point with a search for lower states in our DFT code, 3 runs (291 atoms): 13 to 25 s each on one H100."]}